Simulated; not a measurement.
{"formula": "CuMnAsS4", "space_group": "Imma", "property": "relaxed structure and formation energy", "method": {"name": "r²SCAN", "program": "dft", "known_error": "On magnetic metals in our tests, it missed measured formation enthalpies by 0.08 eV per atom and volumes by 2% on average. Its competing phases and elements may have used one too. Put on one zero, their energies agreed within 0.13 meV per atom in nine of ten, but about one magnetic run in fifty ended in another state."}, "notes": ["A learned potential took the relaxation's first steps, and DFT finished it. No distortion of lower symmetry was looked for, except any that an order of spins or orbitals brings, so the crystal may be unstable against one.", "The hull is built from a list of measured and predicted phases of these elements, in the same method. Most of those were relaxed by a learned potential and then loosely by DFT, which in a few left the potential's cell as it was.", "In our tests the cohesive energies of 22 transition metals missed by 0.4 eV per atom on average, and a compound carries its elements' errors in proportion.", "The states at the Fermi level are averaged over about 0.1 eV.", "A label such as S1 counts that element's sites, in the structure's order.", "Our list of phases has no other structure of this formula, so none was compared.", "Without a U, r²SCAN can turn an insulating sulfide or selenide with moments into a metal, as r²SCAN did GaV₄S₈ in our tests, though most such metals had no gap in HSE06 either.", "r²SCAN can give a metal moments that are too large, or that the real one lacks, and can choose the wrong order."], "values": {"formation_energy_eV_per_atom": -0.447, "energy_above_hull_meV_per_atom": 58, "cohesive_energy_eV_per_atom": 3.56, "band_gap_eV": 0.0, "states_at_fermi_level_per_eV_per_atom": 0.35, "unenhanced_sommerfeld_coefficient_mJ_per_K2_per_mol_of_atoms": 0.81, "density_g_per_cm3": 4.22, "volume_Å3_per_atom": 18.1, "magnetic_order": "ferromagnetic", "kind_of_order_is_decided_in_this_method": true, "net_moment_μB_per_formula_unit": 3.01, "dimensions_of_bonding": 3, "is_polar": false, "nearest_neighbours_Å": {"Cu–S": 2.26, "Mn–S": 2.38, "As–S": 2.49}, "neighbours": {"Cu": "4 S (2 at 2.26 and 2 at 2.28 Å) [CuS₄ tetrahedron, angles 103 to 113°]", "Mn": "6 S (2 at 2.38 and 4 at 2.43 Å) [MnS₆ octahedron, angles 86 to 94°]", "As": "6 S (2 at 2.49 and 4 at 2.51 Å) [AsS₆ octahedron, angles 85 to 95°]", "S1": "1 Cu at 2.28 Å, 1 Mn at 2.38 Å and 2 As at 2.51 Å", "S2": "1 Cu at 2.26 Å, 2 Mn at 2.43 Å and 1 As at 2.49 Å"}, "shortest_distances_of_other_pairs_Å": {"Mn–Mn": 3.56}, "lowest_mixture_of_other_formulas": [{"formula": "CuMn2S4", "space_group": "Fd-3m", "share_of_atoms": 0.5, "formation_energy_eV_per_atom": -0.788, "structure_is_by_analogy": true}, {"formula": "As2S3", "space_group": "P2_1/c", "share_of_atoms": 0.278, "formation_energy_eV_per_atom": -0.168, "structure_is_from": "the Materials Project"}, {"formula": "Cu9As4S12", "space_group": "R3", "share_of_atoms": 0.198, "formation_energy_eV_per_atom": -0.323, "structure_is_by_analogy": true}, {"formula": "S", "share_of_atoms": 0.024}], "energy_above_that_mixture_meV_per_atom": 58}, "structure": {"cell": {"a": 7.084, "b": 7.119, "c": 10.049}, "sites": [["Cu", "4e", 0, 0.25, 0.6216], ["Mn", "4a", 0, 0, 0], ["As", "4c", 0.25, 0.25, 0.25], ["S", "8h", 0, -0.0005, 0.7629], ["S", "8i", 0.2336, 0.25, 0.0022]], "relaxed_in": "r²SCAN", "before_relaxation": {"source": "a calculated one from the Alexandria database", "space_group": "Imma", "cell": {"a": 7.094, "b": 7.102, "c": 10.096}, "sites": [["Cu", "4e", 0, 0.25, 0.6218], ["Mn", "4a", 0, 0, 0], ["As", "4c", 0.25, 0.25, 0.25], ["S", "8h", 0, 0.001, 0.7667], ["S", "8i", 0.2299, 0.25, 0.0015]]}}, "notes_on_the_results": {"notes": ["Through its 4 S, Cu shares corners with 6 Mn and 6 As. Through its 6 S, Mn shares edges with 2 Mn and 4 As, and corners with 6 Cu. Through its 6 S, As shares edges with 4 Mn and 2 As, and corners with 6 Cu.", "The formation energy is relative to fcc Cu, antiferromagnetic δ-Mn (lower in r²SCAN than its usual form), black As (not its usual form) and orthorhombic S₈."]}, "run_times": {"relaxation_and_ground_state": ["The learned potential PET-OMat, first guess at the structure, which DFT may not use (14 atoms): 8 s on 4 vCPUs (Intel Xeon).", "r²SCAN single point (14 atoms, 48 k-points, spin-polarised): 16 s on 4 vCPUs (AMD EPYC).", "r²SCAN single point, 18 runs (spin-polarised): from 10 s (14 atoms, 6×6×6 k-mesh, light settings) to 2.0 min (56 atoms, 98 k-points) on 16 vCPUs (AMD EPYC), summing to 10 min.", "r²SCAN relaxation, 4 runs (spin-polarised): from 31 s (14 atoms, 180 k-points, 6 steps) to 1.9 min (56 atoms, 42 k-points, 6 steps) on 16 vCPUs (AMD EPYC), summing to 3.4 min.", "r²SCAN single point with band energies, 4 runs (14 atoms, 7×7×7 k-mesh, spin-polarised): from 16 s (bands at 9 k-points) to 40 s (bands at 152 k-points) on 16 vCPUs (AMD EPYC), summing to 95 s.", "Together these used 4.1 vCPU-hours."]}}